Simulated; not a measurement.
{"film": "amorphous In–Si oxide (In:Si = 14:1)", "defect": "a proton", "series": "Protons in whole cells of amorphous oxides, from film to film", "method": "Plane-wave PAW DFT in our DFT code, at the one k-point (¼, ¼, ¼) and at the film's own fixed lattice. r²SCAN found the structures, with the middle of a smooth cutoff at 330 eV in the searches and then at 540 eV. HSE06, DD-PBE0 and HISS are single points at those structures, at 510 eV. DD-PBE0 has 1/ε∞ = 0.252 of exact exchange, by the film's calculated ε∞, and HISS is a double range-separated hybrid. An even number of electrons was relaxed without spin, and then tested for a lower magnetic state in r²SCAN, but not in the hybrids. \"HSE06, relaxed\" has each structure converged again in HSE06. The search alone was at the k-point (½, ½, ½). A site is named by the metals about its O in the perfect film. The proton was relaxed from three starts on every O, and from more on the lower ones, with no anneal of the film. The hydride was relaxed in holes throughout the cell, and again about the lowest. A minimum or a hop wasn't kept if its atoms that move over 0.5 Å are 20 or more, and form a chain across the cell, and so join their own images. A glass can relax for good when it's disturbed. So at low or limiting minima the defect was undone and the film relaxed, and any gain of over 0.05 eV was added back there, and at each minimum that is nearer to that film than to the first. That test can miss a gain, so a low site may still owe some of its depth to one. It can also find a gain that a form hadn't taken, which puts that form too high. At −1, H was also searched throughout the cell as a hydroxyl beside two electrons that metals trap, mostly by drawing two metals together as the O between them made way, or by making room for a lone pair on any Sn, Sb or Ge. That search was at (¼, ¼, ¼), and passed over any form whose undoing left the glass itself lower. Each such form has its own correction for images. It had no hops, so how fast it arises is unknown. Hops between those minima were then tried in rounds, the likeliest to carry the flow first, by nudged elastic bands or from guessed saddles, and each saddle was converged and relaxed down both sides. It gets the lesser of their gains, and lies no lower than either. A converged elastic band also joins its own ends, at its top, and a low one that failed to was run longer, with twice the images. A band can step over a narrow saddle or a gain, or pass through a minimum or a hop that spans the cell, and so may join its ends too low. The search paired only minima whose O lie within 3.5 Å in the perfect film, and tried at most two hops between two O. But the film can shift two O together, so a last stage also allowed pairs whose O lie further apart, and any hop that was guessed to be low. It tried those that were likely to lower the way across, in up to six rounds. The long-range barrier is the top of the lowest way that was found from a site to its own periodic image, over the cell's lowest site, without the zero-point energy. The diffusivity D is that of one defect in equilibrium on the whole periodic network, as the mean of three axes. The search aims at the lowest way in any direction, so D is often that of one channel, which repeats from cell to cell. Rates are from harmonic transition-state theory with quantum modes and no thermal expansion, times Skodje and Truhlar's tunnelling factor for a parabolic barrier. A prefactor is one saddle's rate divided by exp(−barrier/kT), so it includes the zero-point energy, which the barrier leaves out. Every method's rate has r²SCAN's prefactor, in which any other mode within 15 cm⁻¹ of zero counts as 15. The modes are the whole cell's, at the search's settings. A site's share of the time includes its vibrations' free energy, and a rate from the lowest site counts only for that site's share. Only the sites and saddles that matter most were converged at 540 eV, and have their own hybrids and modes. The rest keep the search's energies, moved as those moved on average, though a hybrid can reorder them by a few tenths of an eV. A step's free energy is never taken as lower than that of either end. Where unconverged minima more than halved D in that way, the weightiest were converged too. A missed hop would make D too low, and a missed deeper site too high. A real film also has rarer and deeper sites than one cell, and other defects that trap, so fewer defects should move more slowly there. A formation energy has the Fermi level at the same method's conduction edge, with the atoms at rest, counts O from ½O₂ and H from ½H₂, and has Kumagai and Oba's correction for a charge's images, as the mean over the cell's converged structures at that charge. The level is the Fermi level at which the lowest forms that were found at the two charges tie, wherever they lie in the cell. It's counted from that edge, so one in the gap is negative. D at the edge is for the Fermi level at the conduction edge, if the proton freely becomes the cell's lowest hydride or, where that was searched, its lowest hydroxyl beside two trapped electrons, which are assumed not to move. It counts H's own three modes in each. A hydride can in fact hop, which may raise it by several decades where the (+1/−1) level is in the gap, while a lower form at −1 would lower it. A metal counts as bonded to O and to H within 2.65 and 2.45 Å for In and 2.15 and 1.95 Å for Si. A bond to O is broken or made if it passes that by 0.15 Å on both sides.", "film's_making": "The film is modelled by 6 cubic and periodic cells of 152 atoms, with no surface and no hydrogen of their own. They're fully oxidised (In at +3, Si at +4), so no cation dopes them, and they have no carriers. A learned potential cooled each from a melt, at 30 K/ps from 1,900 to 700 K, at no pressure. Its cations began mixed at random, and cells so small can't show whether they would separate. 1 more of this film's cells was dropped for beginning to crystallise. r²SCAN relaxed the cells to zero pressure, though a cube keeps a shear stress, mostly of 1 to 2 GPa, and aged them: it put a vacancy (neutral, and +2) or a proton at each O, or a hydride beside each metal atom, relaxed, undid that and relaxed again, and kept forms that were over 0.04 eV lower with no O–O or metal–metal bond. A wider search can still find lower ones. A sputtered or ALD film isn't made so, and its structure may differ.", "known_errors": "The following tests are of the same methods in amorphous In–Ga–Zn oxides, and not in this film. In six cells of different compositions, r²SCAN's search went on with more starts at every O and about 70% more hops, but within its limits on which minima it pairs. That moved the barrier by at most 0.04 eV (3%), and D at 300 °C by at most 0.4 of a decade. An anneal by a learned potential, of 32 ps at up to 900 K, then led to a deeper site in two, by 0.12 and 0.18 eV (9 and 15% of the barrier, and about a decade in D), or in all six, by up to 0.5, if changes that span the cell count. In 14 cells the lowest site and the two weightiest saddles were converged again in a cell eight times as large, in r²SCAN at the lower cutoff and with no new search. The heights of 27 saddles moved by 0.12 eV (root mean square; 9% of the mean barrier), and by up to 0.3, while 1 didn't converge. None of those cells was of lowered density. Some of a site's depth in a hybrid may be a gain of the film's that r²SCAN lacks. The remaining tests were of single hops in such films. At the full cutoff and with opposite finite differences, 12 hops' r²SCAN prefactors moved by 0.08 of a decade (root mean square; 20%), but the harmonic approximation itself wasn't tested. At the same structures, 31 r²SCAN barriers differed in VASP by 0.05 eV (root mean square; 6%). Against the RPA at the same structures, 36 barriers of defects with H were on average 12% lower in r²SCAN, and 7 to 8% in HSE06 and DD-PBE0, while HISS's scattered by 12%. For 24 of bare vacancies, the root mean square difference was 5% in HSE06 and DD-PBE0, 10% in r²SCAN and 14% in HISS.", "lab_check": "Nothing that this method gives for defects in this film has been checked against measurements. Against six measured amorphous oxides with Sn or Mg, HSE06's gaps were on average 31% too narrow, and HISS's and DD-PBE0's 12 and 15% off (root mean squares). What follows is of the same method in oxides of In, Ga and Zn alone. For H⁺ in crystalline In₂O₃, HSE06's diffusivity at 450 °C was 6 times the measured one, within our bar of 30 times, but its activation energy was 44% (0.21 eV) too high, which misses our bar of 25%. In amorphous InGaZnO₄, HSE06's diffusivity (a geometric mean of eight cells) was off from four measured ones by a factor of 12 (from the logarithms' root mean square), within the bar of 30, being about 12 times too low at 100 °C and 19 times too high at 400. Its activation energy was 54% (0.44 eV) over the slope through those four, which misses the bar of 25%, and the other methods' were 46 to 68% over. The search was widened after the first comparison, in which HSE06 had a factor of 14 and 61%. The four are from one study, by way of a later paper's figure, of films rich in H whose ratio we took to be 1:1:1, and don't lie on one line: deuterium's slope up to 200 °C is 0.89 eV, and H's from 300 °C is 1.29. In crystalline ZnO, where we set no bar as measured slopes disagree, HSE06's diffusivity at 300 °C was about 85 times two measured ones, which traps may lower. Models of films' anneals and transistors' drift that were built on like calculations have missed their tests against measurements.", "cell": {"name": "cell 3", "atoms": "In56 Si4 O92", "side_Å": 12.57, "film's_density_g/cm³": 6.66, "defects_per_cm³": "5e+20"}, "search": "414 relaxations and 366 tried hops (6 of them in the last stage) gave 309 minima and 270 saddles that were kept. Of those, 6 sites and 16 tops were converged at 540 eV and kept, which in r²SCAN at 300 °C have 99% of the defect's time and 76% of the resistance. The main ones are given.", "lowest_sites": [{"site": "O 142 (In3)", "hydrogen": [{"nearest_O_Å": 1.026, "next_O_Å": 1.53, "between_those_O_Å": 2.52, "nearest_O's_metals": "In at 2.21 Å (6 O), In at 2.22 Å (6 O), In at 2.26 Å (6 O)", "Bader_charge_e": 0.63}], "film's_change": {"furthest_move": "O by 0.22 Å"}, "over_the_lowest_eV": {"r²SCAN": 0.0, "HSE06": 0.01, "DD-PBE0": 0.01, "HISS": 0.09, "HSE06, relaxed": 0.01}, "share_of_the_defect's_time_in_r²SCAN": {"100 °C": "35%", "400 °C": "20%"}}, {"site": "O 104 (In3)", "hydrogen": [{"nearest_O_Å": 1.016, "next_O_Å": 1.6, "between_those_O_Å": 2.54, "nearest_O's_metals": "In at 2.20 Å (6 O), In at 2.21 Å (5 O), In at 2.32 Å (6 O)", "Bader_charge_e": 0.63}], "film's_change": {"furthest_move": "O by 0.19 Å"}, "over_the_lowest_eV": {"r²SCAN": 0.03, "HSE06": 0.06, "DD-PBE0": 0.06, "HISS": 0.15, "HSE06, relaxed": 0.06}, "share_of_the_defect's_time_in_r²SCAN": {"100 °C": "37%", "400 °C": "31%"}}, {"site": "O 132 (In3)", "hydrogen": [{"nearest_O_Å": 1.008, "next_O_Å": 1.63, "between_those_O_Å": 2.64, "nearest_O's_metals": "In at 2.17 Å (5 O), In at 2.21 Å (6 O), In at 2.34 Å (6 O)", "Bader_charge_e": 0.62}], "film's_change": {"furthest_move": "O by 1.14 Å", "move_over_0.5_Å": "1 O", "bonds_broken": "2 In–O", "bonds_made": "1 In–O"}, "over_the_lowest_eV": {"r²SCAN": 0.04, "HSE06": 0.0, "DD-PBE0": 0.0, "HISS": 0.0, "HSE06, relaxed": 0.0}, "share_of_the_defect's_time_in_r²SCAN": {"100 °C": "2%", "400 °C": "4%"}}, {"site": "O 70 (In3)", "hydrogen": [{"nearest_O_Å": 0.987, "next_O_Å": 1.98, "between_those_O_Å": 2.96, "nearest_O's_metals": "In at 2.27 Å (5 O), In at 2.30 Å (5 O), In at 2.33 Å (6 O)", "Bader_charge_e": 0.6}], "film's_change": {"furthest_move": "O by 0.34 Å"}, "over_the_lowest_eV": {"r²SCAN": 0.06, "HSE06": 0.15, "DD-PBE0": 0.15, "HISS": 0.31, "HSE06, relaxed": 0.15}, "share_of_the_defect's_time_in_r²SCAN": {"100 °C": "22%", "400 °C": "36%"}}], "lowest_way_across_in_r²SCAN": {"steps": 16, "sites": "O 129 (In2Si), O 124 (In3), O 110 (In3), O 142 (In3), O 70 (In3), O 146 (In4), O 109 (In4), O 96 (In4), O 129 (In2Si)"}, "limiting_steps": [{"step": "the proton moves to another O", "top": "a saddle", "sites": ["In4", "In4"], "H_moves_Å": 2.2, "film's_change": {"furthest_move": "O by 1.21 Å", "move_over_0.5_Å": "5 O", "bonds_broken": "1 In–O", "bonds_made": "4 In–O"}, "hydrogen": [{"nearest_O_Å": 1.137, "next_O_Å": 1.3, "between_those_O_Å": 2.36, "nearest_O's_metals": "In at 2.05 Å (5 O), In at 2.21 Å (6 O), In at 2.33 Å (5 O)", "Bader_charge_e": 0.6}], "atoms_within_3.5_Å_of_the_moving_H_xyz": "H 0.00 0.00 0.00; O 0.13 0.89 -0.70; O -0.35 -1.24 0.21; In -1.53 -0.32 -1.51; In 2.13 0.58 -1.01; O -2.56 1.06 -0.36; In 0.80 -2.59 -1.04; In -0.55 -2.12 2.08; In -2.23 1.32 1.64; O -0.43 -1.76 -2.57; O -1.81 -0.52 2.66; In -0.03 3.21 -0.57; O 1.12 -1.07 2.93; O 2.37 -1.38 -1.92; O -1.05 2.97 1.20; O 1.99 2.73 -0.39", "imaginary_wavenumber_cm⁻¹": 612, "over_the_lowest_site_eV": {"r²SCAN": 1.43, "HSE06": 1.41, "DD-PBE0": 1.42, "HISS": 1.53, "HSE06, relaxed": 1.37}, "prefactor_from_r²SCAN's_lowest_site_THz": {"100 °C": 1600.0, "200 °C": 990.0, "300 °C": 730.0, "400 °C": 600.0}, "share_of_the_network's_resistance_in_r²SCAN": {"100 °C": "57%", "400 °C": "16%"}}, {"step": "the proton turns on its O", "top": "a saddle", "sites": ["In4"], "H_moves_Å": 2.25, "film's_change": {"furthest_move": "O by 1.04 Å", "move_over_0.5_Å": "5 O and 2 In", "bonds_broken": "3 In–O", "bonds_made": "5 In–O"}, "hydrogen": [{"nearest_O_Å": 0.969, "next_O_Å": 1.97, "between_those_O_Å": 2.76, "nearest_O's_metals": "In at 2.20 Å (5 O), In at 2.21 Å (6 O), In at 2.30 Å (7 O)", "Bader_charge_e": 0.56}], "atoms_within_3.5_Å_of_the_moving_H_xyz": "H 0.00 0.00 0.00; O 0.95 0.19 -0.05; O -1.41 -0.59 -1.25; In -0.97 -1.92 0.41; O -1.59 -0.28 1.51; O -0.80 2.15 -0.36; In 0.42 1.10 -2.10; In 0.76 2.01 1.18; In -2.63 0.97 0.10; In 2.49 -0.98 1.02; O 1.54 -0.67 -2.52; O 0.68 -2.40 1.73; O 2.30 0.85 2.07; O 0.12 -3.17 -0.93; O -0.44 1.78 2.85", "imaginary_wavenumber_cm⁻¹": 186, "over_the_lowest_site_eV": {"r²SCAN": 1.41, "HSE06": 1.44, "DD-PBE0": 1.44, "HISS": 1.55, "HSE06, relaxed": 1.43}, "prefactor_from_r²SCAN's_lowest_site_THz": {"100 °C": 27.0, "200 °C": 31.0, "300 °C": 35.0, "400 °C": 39.0}, "share_of_the_network's_resistance_in_r²SCAN": {"100 °C": "5%", "400 °C": "11%"}}, {"step": "the proton moves to another O", "top": "a saddle", "sites": ["In4", "In3"], "H_moves_Å": 1.91, "film's_change": {"furthest_move": "O by 0.54 Å", "move_over_0.5_Å": "2 O", "bonds_broken": "2 In–O", "bonds_made": "1 In–O"}, "hydrogen": [{"nearest_O_Å": 1.126, "next_O_Å": 1.29, "between_those_O_Å": 2.4, "nearest_O's_metals": "In at 2.13 Å (5 O), In at 2.28 Å (5 O), In at 2.28 Å (6 O)", "Bader_charge_e": 0.6}], "atoms_within_3.5_Å_of_the_moving_H_xyz": "H 0.00 0.00 0.00; O -0.81 -0.13 0.77; O 0.69 0.24 -1.06; In -2.07 0.20 -0.92; In 1.79 1.49 0.27; In -1.08 -2.39 0.58; O 1.90 0.52 2.07; In 1.22 -1.38 -2.30; O -0.45 -2.58 -1.58; In -1.77 1.37 2.20; O -1.76 2.06 -1.91; O -2.84 -1.77 -0.38; O 0.67 3.33 0.73", "imaginary_wavenumber_cm⁻¹": 389, "over_the_lowest_site_eV": {"r²SCAN": 1.48, "HSE06": 1.52, "DD-PBE0": 1.53, "HISS": 1.73, "HSE06, relaxed": 1.46}, "prefactor_from_r²SCAN's_lowest_site_THz": {"100 °C": 600.0, "200 °C": 360.0, "300 °C": 260.0, "400 °C": 210.0}, "share_of_the_network's_resistance_in_r²SCAN": {"100 °C": "6%", "400 °C": "10%"}}, {"step": "the proton moves to another O, with its O–H bond whole at the top", "top": "a saddle", "sites": ["In4", "In3"], "H_moves_Å": 2.69, "film's_change": {"furthest_move": "O by 0.62 Å", "move_over_0.5_Å": "2 O", "bonds_broken": "2 In–O", "bonds_made": "1 In–O"}, "hydrogen": [{"nearest_O_Å": 0.975, "next_O_Å": 2.24, "between_those_O_Å": 2.83, "nearest_O's_metals": "Si at 1.72 Å (4 O), In at 2.16 Å (5 O)", "Bader_charge_e": 0.6}], "atoms_within_3.5_Å_of_the_moving_H_xyz": "H 0.00 0.00 0.00; O 0.43 0.01 0.88; O -1.55 -1.56 -0.39; Si 0.20 1.49 1.71; O -0.61 1.19 -1.93; In 2.44 -0.59 0.36; In -2.45 -0.08 0.80; In -0.92 -1.04 -2.35; O 0.51 2.63 0.64; O 1.24 -1.15 -2.24; O -1.41 1.55 1.90; In -1.14 2.93 -0.64; O -2.83 1.56 -0.53; O 1.97 -2.62 0.16; O 2.98 1.46 0.05; O 1.16 1.49 2.94", "imaginary_wavenumber_cm⁻¹": 316, "over_the_lowest_site_eV": {"r²SCAN": 1.31, "HSE06": 1.26, "DD-PBE0": 1.26, "HISS": 1.23, "HSE06, relaxed": 1.26}, "prefactor_from_r²SCAN's_lowest_site_THz": {"100 °C": 1.7, "200 °C": 2.3, "300 °C": 2.8, "400 °C": 3.3}, "share_of_the_network's_resistance_in_r²SCAN": {"100 °C": "5%", "400 °C": "4%"}, "sets_the_barrier_in": ["r²SCAN", "HSE06", "DD-PBE0", "HSE06, relaxed"]}, {"step": "the proton moves to another O", "top": "a saddle", "sites": ["In3", "In3"], "H_moves_Å": 1.26, "film's_change": {"furthest_move": "O by 0.62 Å", "move_over_0.5_Å": "1 O"}, "hydrogen": [{"nearest_O_Å": 1.194, "next_O_Å": 1.25, "between_those_O_Å": 2.4, "nearest_O's_metals": "In at 2.10 Å (5 O), In at 2.14 Å (6 O), In at 2.33 Å (5 O)", "Bader_charge_e": 0.59}], "atoms_within_3.5_Å_of_the_moving_H_xyz": "H 0.00 0.00 0.00; O 0.22 0.15 -1.16; O -0.14 -0.63 1.08; In 0.37 -2.08 -0.55; O -2.10 1.35 0.10; In 1.77 1.54 -0.89; In -2.31 -0.64 0.94; O 2.52 0.29 0.63; O -1.70 -1.83 -0.93; In -1.73 0.58 -1.95; In 1.28 0.34 2.38; O 0.13 2.26 2.58; O 0.77 3.34 -0.33", "imaginary_wavenumber_cm⁻¹": 822, "over_the_lowest_site_eV": {"r²SCAN": 1.22, "HSE06": 1.24, "DD-PBE0": 1.25, "HISS": 1.42, "HSE06, relaxed": 1.22}, "prefactor_from_r²SCAN's_lowest_site_THz": {"100 °C": 380.0, "200 °C": 200.0, "300 °C": 140.0, "400 °C": 110.0}, "share_of_the_network's_resistance_in_r²SCAN": {"100 °C": "0%", "400 °C": "0%"}, "sets_the_barrier_in": ["HISS"]}], "long-range_barrier_eV": {"r²SCAN": 1.31, "HSE06": 1.26, "DD-PBE0": 1.26, "HISS": 1.42, "HSE06, relaxed": 1.25}, "its_range_across_methods": {"eV": 0.16, "percent_of_their_mean": 12}, "that_barrier_plus_the_lowest_site's_formation_energy_eV": {"r²SCAN": -0.36, "HSE06": -0.33, "DD-PBE0": -0.02, "HISS": 0.1, "HSE06, relaxed": -0.3}, "level_(+1/−1)_between_the_lowest_forms,_with_H⁻_alone_at_−1,_from_the_conduction_edge_eV": {"r²SCAN": 1.24, "HSE06": 1.11, "DD-PBE0": 0.79, "HISS": 0.71, "HSE06, relaxed": 1.06}, "that_level_with_the_lower_of_H⁻_and_a_hydroxyl_beside_two_trapped_electrons_eV": {"r²SCAN": 1.01, "HSE06": 0.91, "DD-PBE0": 0.63, "HISS": 0.66, "HSE06, relaxed": 0.86}, "methods_agree_on_that_one's_sign": true, "note_on_it": "In r²SCAN, HSE06 and relaxed HSE06 it rests on a shallow trap, whose electrons the band may take in a larger cell.", "diffusivity": {"100 °C": {"log10_of_D_in_cm²/s": {"r²SCAN": -18.8, "HSE06": -18.4, "DD-PBE0": -18.5, "HISS": -18.6, "HSE06, relaxed": -18.2}, "range_in_decades": 0.6, "log10_of_D_at_the_edge": "the same", "proton's_over_deuteron's_in_r²SCAN": 1.9}, "200 °C": {"log10_of_D_in_cm²/s": {"r²SCAN": -15.0, "HSE06": -14.8, "DD-PBE0": -14.8, "HISS": -15.0, "HSE06, relaxed": -14.6}, "range_in_decades": 0.4, "log10_of_D_at_the_edge": "the same", "proton's_over_deuteron's_in_r²SCAN": 1.6}, "300 °C": {"log10_of_D_in_cm²/s": {"r²SCAN": -12.6, "HSE06": -12.4, "DD-PBE0": -12.5, "HISS": -12.6, "HSE06, relaxed": -12.3}, "range_in_decades": 0.3, "log10_of_D_at_the_edge": "the same", "proton's_over_deuteron's_in_r²SCAN": 1.4}, "400 °C": {"log10_of_D_in_cm²/s": {"r²SCAN": -10.9, "HSE06": -10.8, "DD-PBE0": -10.8, "HISS": -10.9, "HSE06, relaxed": -10.7}, "range_in_decades": 0.2, "log10_of_D_at_the_edge": "the same", "proton's_over_deuteron's_in_r²SCAN": 1.3}}, "Arrhenius_fit_of_D": {"activation_energy_eV": {"r²SCAN": 1.31, "HSE06": 1.27, "DD-PBE0": 1.28, "HISS": 1.28, "HSE06, relaxed": 1.25}, "log10_of_D0_in_cm²/s": {"r²SCAN": -1.1, "HSE06": -1.2, "DD-PBE0": -1.2, "HISS": -1.3, "HSE06, relaxed": -1.3}}, "notes": ["The defect was undone at 64 minima of charge +1, and the film gained under 0.05 eV at each.", "At 1 of the converged sites and tops the run in relaxed HSE06 failed or moved away, so the HSE06 single point stands in, plus the others' mean change on relaxing."], "run_times": ["rough r²SCAN relaxations of a search, in our DFT code, 70 runs (152 atoms): 35 to 418 s each on 4 vCPUs (AMD EPYC, Intel Xeon).", "rough r²SCAN searches for saddles, from guesses or nudged elastic bands, with their descents, in our DFT code, 366 runs (153 atoms): 74 to 3,574 s each on 4 vCPUs (AMD EPYC, Intel Xeon).", "rough r²SCAN nudged elastic bands with twice the images, and their saddles and descents, in our DFT code, 2 runs (153 atoms): 392 to 439 s each on 8 vCPUs (AMD EPYC).", "r²SCAN relaxation and single point, in our DFT code, 8 runs (153 atoms): 167 to 472 s each on 8 vCPUs (AMD EPYC, Intel Xeon).", "single points in HSE06, DD-PBE0, HISS, with the search for lower states, in our DFT code, 22 runs (153 atoms): 36 to 58 s each on one H100.", "HSE06 relaxation and single point, in our DFT code, 8 runs (153 atoms): 21 to 27 s each on one H100.", "the whole cell's rough r²SCAN force constants, by finite differences, in our DFT code, 20 runs (153 atoms): 99 to 141 s each on one H100.", "r²SCAN saddle search and single point, in our DFT code, 14 runs (153 atoms): 178 to 668 s each on 8 vCPUs (AMD EPYC, Intel Xeon).", "HSE06 saddle search and single point, in our DFT code, 14 runs (153 atoms): 26 to 55 s each on one H100.", "the molecule H₂ in each method, in our DFT code (2 atoms): 55 s on one H200."]}